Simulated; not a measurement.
{"formula": "SrCaTeSe", "space_group": "R3m", "property": "point defect", "of": {"defect": "interstitial H"}, "method": {"name": "r²SCAN+rVV10 supercell at one k-point, searched from several starting structures in PBEsol, corrected for its size, and set against HSE06's band edges", "program": "VASP 6.6.1, with our DFT code for the band edges and the permittivity, and pydefect 0.10.1 for the correction", "known_error": "Hydrogen's levels were 0.07 eV from measured ones on average in eight semiconductors; formation energies were 0.5 eV off for Schottky and Frenkel pairs, nearly all in halides, and a like calculation of neutral oxygen vacancies was 0.8 eV off."}, "notes": ["Charges from +1 to −1 were calculated, in a supercell of 48 atoms whose images lie 11.8 Å apart. There, at one mean-value k-point, away from Γ, VASP relaxed eleven defect structures with PBEsol, and then, with r²SCAN+rVV10, the best at each charge that the defect held. A relaxation stops, often at its first step in the second functional, once it is predicted to gain under 4 meV more in the first or 8 meV in the second, and that gain is counted. One that runs out of steps may have up to 50 meV left. The size correction (after Kumagai and Oba) uses a static permittivity of 10.8 to 10.9 by axis.", "H₂ is taken as no richer than at 1000 K and 1 bar, and all else is at 0 K.", "Only its likeliest places were calculated, so a lower one may have been missed. Only the nearest neighbours are listed, so longer bonds may be left out. HSE06 often makes so wide a gap too narrow, by a few tenths of an eV or, in the widest, by over 2 eV, so levels may lie further from one edge or both than is given, and one just inside the true gap may be missed. The edges' error also passes into the formation energies of charged states, and of those with a shallow or localised carrier.", "The remaining notes are on the crystal's structure and ground state.", "The gap in r²SCAN+rVV10 is typically 20 to 30% too narrow, by our tests.", "With spin–orbit coupling a gap in r²SCAN+rVV10 is usually too narrow, so it needn't be nearer the real one than the gap without."], "structure": {"cell": {"a": 4.442, "c": 21.86}, "sites": [["Sr", "3a", 0, 0, 0], ["Ca", "3a", 0, 0, 0.4895], ["Te", "3a", 0, 0, 0.2401], ["Se", "3a", 0, 0, 0.7486]], "relaxed_in": "r²SCAN+rVV10", "starting_structure": "a calculated one from the Alexandria database"}, "values": {"host_band_gap_eV": 2.41, "stable_charges": [1, -1], "transition_levels": [{"charges": "+1/-1", "above_valence_band_eV": 1.02, "below_conduction_band_eV": 1.39}], "formation_energy_with_fermi_level_at_valence_band_top_eV": {"+1": 0.93, "-1": 2.97}, "formation_energy_with_fermi_level_in_mid_gap_eV": 1.76, "growth_for_these_energies": {"favours_the_defect": "most", "chemical_potentials_from_elements_at_0_K_eV": {"H": -0.71}, "in_equilibrium_with": ["H₂ gas at 1000 K and 1 bar"]}}, "ground_state": {"method": "r²SCAN+rVV10", "program": "our DFT code", "energy_above_hull_meV_per_atom": 42, "magnetic_order": "none"}, "notes_on_the_results": {"notes": ["Aligned by the mean electrostatic potential, HSE06's valence-band top lies 0.25 eV below r²SCAN+rVV10's, and its conduction-band bottom 0.17 eV above r²SCAN+rVV10's, whose gap is 1.98 eV with the supercell's settings. These values leave out spin–orbit coupling, which narrows the ground state's gap by 0.24 eV. Unless it is said below, a deep level stays put while those edges move, so its depth changes by that edge's shift.", "The level (+1/−1) takes more than one electron at once (negative U), and there the charge 0 lies 0.22 eV higher with its hole self-trapped (and its self-interaction taken out).", "At a charge of +1, it has 1 Te at 1.72 Å. At a charge of −1, it has 1 Ca at 2.29 Å and 3 Sr at 2.48 Å.", "The following capture's numbers are only for information, and aren't settled, since one of its two states is never stable. At a charge of 0 the defect can capture an electron from the conduction-band bottom, which frees 1.61 eV. The atoms then move, by 4.0 amu^½ Å in mass-weighted distance, and give 0.96 eV to phonons, so the emission peaks at 0.65 eV. Of that relaxation, 0.14 eV is the correction for the cell's size, mostly for the ions' polarisation beyond it. The motion and its forces are only those within the cell. By the forces that set off that motion, the phonons' mean energy is 62 meV, and so the Huang–Rhys factor is 16. That makes the band 0.58 eV wide at half its height in the cold, and 0.63 eV at 300 K. The two states' parabolas cross 0.11 eV up, which is the classical barrier to capture without light. Any error in HSE06's gap passes into these energies. This capture is at the level (0/−1), 0.80 eV above the valence-band top and 1.61 eV below the conduction-band bottom. That isn't among the levels above, since the state at a charge of 0 misses being stable by 0.22 eV where it comes nearest. In that state the hole traps itself. 35% of its orbital is on one Te, with 24% on one H nearby. The Te's 3 bonds to Ca, of 3.08 Å, lengthen by 0.06 Å, and its 3 bonds to Sr, of 3.29 Å, lengthen by 0.04 Å. Of the atoms that hold it, one H and one Te close from 3.11 to 2.41 Å.", "With the Fermi level at the valence-band top, the formation energy is 2.17 eV at a charge of 0. By these runs that charge is never stable."]}, "run_times": {"this_property": ["Our DFT code, r²SCAN single point, 2 runs (4 atoms): 6 s (108 k-points) and 10 s (338 k-points) on 4 vCPUs (AMD EPYC).", "Our DFT code, r²SCAN single point with band energies, 2 runs (4 atoms, 108 k-points): 8 s (bands at 8 k-points) and 13 s (bands at 69 k-points) on 4 vCPUs (AMD EPYC).", "Our DFT code, HSE06 single point (4 atoms, 108 k-points): 14 s on 16 vCPUs (AMD EPYC).", "Our DFT code, r²SCAN single point with band energies (4 atoms, 196 k-points, bands at 4 k-points): 7 s on 4 vCPUs (AMD EPYC).", "Our DFT code, r²SCAN DFPT Γ-point phonons, permittivity and Born charges with their ground state (4 atoms, 108 k-points, further k-points of its own for the field's response): 47 s on 4 vCPUs (AMD EPYC).", "pydefect, finite-size charge corrections, 16 runs: 1 to 3 s each on 4 vCPUs (AMD EPYC), summing to 27 s.", "Its runs, timed or not, include those on the perfect crystal, and any on an element, but not those behind its hull of competing phases."]}}